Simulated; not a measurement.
{"formula": "FrTl4Br5", "space_group": "Immm", "property": "refractive index and optical absorption", "method": {"name": "r²SCAN+rVV10 by independent particles, moved to HSE06's gap, without excitons, local fields, phonons or spin–orbit coupling", "program": "dft", "known_error": "In our tests on 54 crystals with direct gaps over 1.2 eV, it missed the refractive index measured below the gap by 3% on average, while Abbe numbers were about a quarter too high, and absorption near the edge was often only half the measured."}, "notes": ["If p, d or f levels of Tl form a band edge, spin–orbit coupling mixes them, which can brighten a weak or forbidden transition, though not one that parity forbids.", "The onsets share the error of HSE06's gap. In our tests on ten halides of Tl or Pb, HSE06 without spin–orbit coupling missed the measured gap by 0.3 eV on average, either way.", "In our tests on five halides of Tl or Pb, HSE06's gap with the coupling was 0.4 to 1.0 eV narrower than the measured one.", "Coordinates of k are in the reciprocal axes of the conventional cell.", "The remaining notes are on the crystal's structure and ground state.", "Nearly all the compounds of Fr from which the hull is built are copies of like elements' compounds, so a missing competing phase is likelier than usual.", "Without spin–orbit coupling, the gap in r²SCAN+rVV10 of a halide of Tl or Pb is typically about 10% too narrow.", "With spin–orbit coupling a gap in r²SCAN+rVV10 is usually too narrow, so it needn't be nearer the real one than the gap without."], "caution": "Some of these results are doubtful; see the notes after them.", "values": {"refractive_index_at_long_wavelengths": 2.06, "electronic_permittivity": 4.25, "refractive_index_at_589_nm": 2.16, "refractive_index_at_589_nm_by_polarisation": {"along a": 2.17, "along b": 2.14, "along c": 2.16}, "birefringence_at_long_wavelengths": 0.028, "birefringence_at_589_nm": 0.03, "abbe_number": 14, "onset_of_direct_absorption_at_1_per_μm_eV": 3.37, "onset_above_band_gap_eV": 0.1, "onset_of_direct_absorption_at_10_per_μm_eV": 3.98, "direct_absorption_at_589_nm_per_μm": 0, "efficiency_of_an_ideal_solar_cell_0.5_μm_thick_by_direct_absorption_percent": 1.8}, "structure": {"cell": {"a": 4.734, "b": 6.795, "c": 23.975}, "sites": [["Fr", "2a", 0, 0, 0], ["Tl", "4i", 0, 0, 0.2072], ["Tl", "4i", 0, 0, 0.3985], ["Br", "2d", 0.5, 0, 0.5], ["Br", "4j", 0.5, 0, 0.1144], ["Br", "4j", 0.5, 0, 0.3055]], "relaxed_in": "r²SCAN+rVV10", "starting_structure": "a guess, made by putting other elements into another crystal's structure, with its cell estimated from like compounds, by learned potentials and a fit to DFT's volumes"}, "ground_state": {"method": "r²SCAN+rVV10", "program": "dft", "energy_above_hull_meV_per_atom": 52, "magnetic_order": "none"}, "notes_on_the_results": {"notes": ["Every transition is moved up by 0.45 eV, which makes the least direct gap 3.32 eV, as in HSE06. The band gap in HSE06 is 3.27 eV, and without phonons nothing is absorbed between the two.", "The transition across r²SCAN+rVV10's least direct gap, at a point near k = (0, 0.54, 0), is weak: its Kane energy 2|p|²/m is 0.92 eV, as a mean over polarisations (0.00 along a, 0.00 along b and 2.7 along c). The first transition at that point whose mean Kane energy is 1 eV or more lies 0.37 eV higher.", "The polarisations' onsets lie close together: their spread, from where one reaches 1 per μm to where all do, is 0.08 eV.", "Up to 10 eV, the mean ε₂, smoothed by 0.1 eV, has a peak of 7.7 at 5.7 eV.", "Spin–orbit coupling, which is left out, narrows the least direct gap by 0.25 eV, and may move the onsets by as much."]}, "run_times": {"this_property": ["HSE06 single point with band energies (10 atoms, 25 k-points, bands at 9 k-points): 32 s on 16 vCPUs (Intel Xeon).", "r²SCAN+rVV10 single point with independent-particle optics, 2 runs (10 atoms, 40 k-points): 85 s (1 k-point for the optics, 26 empty bands) and 6.3 min (65 empty bands, k·p interpolation between the k-points) on 4 vCPUs (Intel Xeon).", "Together these used 40 vCPU-minutes."]}}